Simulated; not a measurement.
{"material": "amorphous SiO₂/largely crystalline HfO₂ with an oxide layer of 50% Pr and 50% W", "family": "dipole layers between amorphous silica and largely crystalline hafnia", "design": {"dopant": "Pr", "codopant": "W", "share": 50}, "added_cations_1e14_per_cm2": {"Pr": 3.63, "W": 3.63}, "method": "Learned potentials made this structure. NEP89 quenched the two films, and PET-MAD relaxed them, and then, with every mass set to 25 u, melted the middle of the stack at 5000 K, held it at 3200 K for 4.5 ps, cooled it to 1400 K in 9 ps and then to 100 K, and relaxed it. r²SCAN in our DFT code at 500 eV (PAW, Γ point, dipole correction) then relaxed it for up to 12 steps, towards 0.12 eV/Å. Atoms tagged 0 stayed where the potentials put them, and those tagged 2 moved as one body. The undoped stacks' and crystalline oxides' values were calculated beforehand in our DFT code, with the same PAW files. A threshold shift is the vacuum step of a blank, which is the same stack with a layer of HfO₂, less this stack's. The learned potential is poor for open 4f shells, so it melted La in place of Pr, and only the DFT relaxation tells the two apart. There Pr is trivalent, with its 4f electrons held in the core, so their levels are left out of the gap.", "check_against_measurements": "This method missed its check: for six elements, differences between mean shifts were 0.32 V off, where 0.25 was allowed and predicting no change gives 0.44. That supports a large change's direction, and not its size. The other quantities are unchecked. No measured shift was compared for Pr. No measured shift was compared for W.", "limits": "There is no silicon channel, gate metal or fixed charge, and the layer was put at the interface by hand. The potentials have no explicit long-range electrostatics. PET-MAD's energies favour large dipoles more than r²SCAN's do, so it probably exaggerates differences between layers. The slab's free faces can set its gap. The melt's height is fixed by an assumed volume for each oxide, which the added thickness mostly repeats.", "note": "This is one small glass. Its step scatters from glass to glass by 0.6 to 1.2 V, depending on the layer, so only the mean of many is a prediction. A state's shares are as our DFT code divides it among the atoms, and another division would give other shares.", "caution": "Some of these results are doubtful; see the notes after them.", "zero_of_the_shifts": "The blank only adds HfO₂ to HfO₂, which should shift nothing, yet its vacuum step lies 0.26 ± 0.05 V from that of the stack with no layer, for an unknown cause. So the zero of these shifts is unsure by about that much, and those from the blank were mostly more negative than the measured ones.", "threshold_shift_of_all_cells_V": {"mean": -0.408, "standard_error": 0.081, "cells": 127, "mean_from_the_stack_with_no_layer": -0.145}, "r2SCAN": {"vacuum_step_hafnia_less_silica_eV": -2.705, "slab_gap_eV": 2.252, "highest_filled_state_shares": {"O": 0.95, "Si": 0.03, "Hf": 0.0, "W": 0.0, "Pr": 0.01}, "lowest_empty_state_shares": {"O": 0.37, "Si": 0.0, "Hf": 0.06, "W": 0.56, "Pr": 0.01}, "threshold_shift_V": 1.603, "largest_force_left_eV_per_angstrom": 0.104, "dopants": {"Pr": {"effective_coordination_number": 6.04, "oxygen_bond_angstrom": 2.449, "share_of_its_oxygens_on_Si": 0.43, "share_of_its_oxygens_on_Hf": 0.33}, "W": {"effective_coordination_number": 4.63, "oxygen_bond_angstrom": 1.849, "share_of_its_oxygens_on_Si": 0.05, "share_of_its_oxygens_on_Hf": 0.6}}, "Si_O_Si_bridges": 42, "oxygens_on_one_Si": 12, "O_O_bonds": 0}, "structure_from_the_learned_potentials": {"cell_angstrom": [10.5, 10.5, 30.0], "elements": "O Si O Si O O Si Si O Si O Si O O O O Si O O O O Si Si O O O Si O O O O O Si O O O O Si O O O O Si O O Si Si Si O O O Si O O Si O O O O O O Si Si O O O O O Si Si Si Si O O O O O Hf O Hf O Hf O O O O Hf O O O Hf O O O Hf Hf O O O O O Hf O O O Hf O O O O O Hf Hf Hf Hf Hf Hf O O Hf O O O O Hf Hf O Hf O O Hf O Hf O O O O Hf Hf Hf O O O O O O O O O W O W O Pr O O Pr O W O O W Pr O Pr O O O O O", "tags": "11000111100000111010100001100110101010001001010000001100100111111111110012121112111122121221121111122122122212211212212221221212222211112212121111111111111111111111111111", "positions_angstrom": [[2.647, 8.448, 16.908], [5.824, 3.067, 11.044], [5.775, 4.204, 5.737], [0.482, 7.724, 6.381], [7.397, 4.171, 7.747], [2.538, 0.766, 10.051], [5.615, 9.236, 11.096], [3.408, 7.036, 17.174], [6.954, 3.356, 12.211], [7.151, 4.893, 6.3], [1.87, 5.605, 8.616], [2.647, 4.184, 8.626], [4.549, 8.046, 6.638], [10.038, 4.964, 7.612], [6.811, 2.725, 9.799], [7.035, 5.327, 10.583], [6.504, 6.69, 9.924], [0.224, 9.252, 5.836], [7.841, 7.534, 9.585], [6.677, 8.81, 7.751], [5.179, 9.555, 12.586], [1.114, 0.074, 6.289], [10.056, 5.0, 5.981], [2.691, 8.866, 8.542], [0.391, 0.531, 7.657], [2.745, 3.44, 10.051], [3.138, 2.068, 10.822], [0.072, 7.45, 7.956], [1.223, 1.496, 5.508], [10.312, 5.7, 10.168], [0.532, 0.95, 12.44], [8.544, 4.627, 5.476], [2.963, 9.657, 9.95], [0.797, 4.043, 5.5], [2.649, 2.316, 12.352], [3.434, 2.932, 5.792], [6.988, 9.847, 10.405], [5.918, 7.465, 7.27], [4.088, 4.281, 7.891], [10.306, 6.548, 5.498], [4.815, 4.341, 11.431], [8.363, 1.619, 7.842], [0.286, 5.98, 8.637], [10.146, 3.283, 11.335], [2.669, 10.062, 6.342], [7.405, 4.94, 12.121], [9.507, 0.617, 8.464], [7.537, 9.067, 9.097], [5.611, 6.534, 8.562], [2.092, 7.518, 6.329], [8.942, 9.605, 8.569], [4.738, 3.371, 6.694], [8.674, 1.588, 12.79], [9.687, 1.077, 10.082], [7.131, 2.637, 8.232], [1.788, 3.089, 7.754], [8.919, 5.326, 12.392], [5.706, 2.26, 7.465], [6.842, 6.506, 6.332], [6.333, 5.681, 13.133], [4.576, 9.703, 9.956], [9.864, 1.707, 11.585], [4.745, 5.105, 12.878], [5.68, 7.577, 11.001], [4.757, 1.867, 10.967], [2.598, 0.223, 14.08], [3.636, 6.25, 12.983], [2.384, 8.897, 11.232], [1.784, 1.41, 13.393], [10.31, 4.894, 11.604], [1.808, 2.898, 6.116], [3.081, 8.616, 6.976], [5.78, 9.81, 16.894], [2.065, 8.902, 24.52], [7.358, 2.72, 18.891], [5.565, 8.9, 24.516], [5.557, 0.092, 20.808], [0.451, 6.791, 20.337], [9.158, 7.808, 20.542], [3.816, 2.503, 24.082], [3.926, 4.683, 19.254], [0.747, 2.164, 16.569], [7.266, 7.935, 18.807], [7.299, 10.437, 19.007], [3.818, 3.972, 22.691], [7.318, 3.971, 22.7], [3.792, 1.27, 20.372], [2.074, 6.459, 24.464], [3.79, 10.199, 18.924], [0.315, 3.975, 22.703], [7.315, 2.498, 24.086], [1.365, 2.457, 14.618], [0.41, 4.432, 16.482], [9.065, 6.458, 24.471], [3.831, 6.556, 20.344], [0.366, 1.363, 20.35], [2.037, 0.154, 20.824], [5.554, 3.922, 17.352], [2.024, 5.418, 20.79], [2.069, 3.651, 24.512], [7.319, 1.246, 22.5], [5.627, 9.19, 19.136], [3.824, 6.5, 22.505], [0.308, 1.249, 22.505], [0.732, 6.895, 15.497], [5.568, 5.09, 22.988], [0.313, 9.221, 22.706], [7.318, 6.499, 22.509], [5.636, 2.722, 20.729], [3.814, 9.22, 22.699], [9.063, 3.65, 24.52], [8.983, 3.959, 19.324], [1.964, 4.123, 18.773], [3.817, 7.752, 24.092], [1.94, 9.461, 18.455], [0.315, 7.754, 24.099], [9.065, 5.09, 22.995], [1.869, 0.619, 17.098], [5.567, 1.206, 24.452], [7.316, 7.751, 24.096], [3.814, 1.246, 22.5], [9.051, 0.056, 20.835], [7.318, 9.218, 22.701], [5.567, 6.456, 24.465], [8.968, 9.21, 19.083], [0.314, 2.502, 24.09], [0.11, 2.708, 18.559], [5.566, 10.334, 22.982], [0.318, 6.501, 22.514], [9.063, 8.902, 24.524], [2.064, 10.338, 22.988], [5.563, 3.648, 24.512], [7.293, 6.665, 20.397], [2.157, 7.905, 20.046], [5.624, 5.325, 20.794], [8.971, 5.291, 20.86], [2.064, 1.21, 24.456], [9.064, 10.338, 22.989], [7.348, 1.358, 20.43], [2.068, 5.091, 22.99], [9.349, 1.668, 15.769], [9.062, 1.208, 24.463], [0.14, 5.26, 18.942], [5.49, 7.854, 20.67], [9.147, 2.564, 20.702], [8.743, 9.29, 16.966], [8.176, 3.801, 14.644], [7.212, 5.118, 18.981], [2.154, 2.585, 20.141], [0.066, 6.205, 16.971], [7.645, 10.298, 14.612], [5.664, 3.858, 19.195], [4.417, 7.358, 18.459], [3.236, 8.618, 13.256], [8.831, 6.106, 16.832], [0.138, 7.76, 18.326], [4.25, 1.566, 16.535], [6.416, 1.932, 15.184], [8.075, 2.052, 14.52], [2.534, 3.158, 17.108], [1.0, 5.187, 12.612], [7.267, 9.254, 15.962], [2.143, 4.91, 14.492], [4.52, 4.18, 14.207], [6.32, 5.325, 15.64], [6.937, 7.639, 15.365], [2.235, 6.001, 17.733], [4.142, 6.416, 15.906], [0.168, 10.393, 18.928], [4.615, 2.155, 18.699]]}, "structure_after_r2SCAN": {"cell_angstrom": [10.5, 10.5, 30.0], "elements": "O Si O Si O O Si Si O Si O Si O O O O Si O O O O Si Si O O O Si O O O O O Si O O O O Si O O O O Si O O Si Si Si O O O Si O O Si O O O O O O Si Si O O O O O Si Si Si Si O O O O O Hf O Hf O Hf O O O O Hf O O O Hf O O O Hf Hf O O O O O Hf O O O Hf O O O O O Hf Hf Hf Hf Hf Hf O O Hf O O O O Hf Hf O Hf O O Hf O Hf O O O O Hf Hf Hf O O O O O O O O O W O W O Pr O O Pr O W O O W Pr O Pr O O O O O", "tags": "11000111100000111010100001100110101010001001010000001100100111111111110012121112111122121221121111122122122212211212212221221212222211112212121111111111111111111111111111", "positions_angstrom": [[2.464, 8.62, 16.328], [5.824, 2.965, 10.976], [5.775, 4.204, 5.737], [0.482, 7.724, 6.381], [7.397, 4.171, 7.747], [2.546, 0.722, 9.93], [5.629, 9.17, 11.13], [3.2, 7.208, 16.6], [6.868, 3.247, 12.248], [7.151, 4.893, 6.3], [1.87, 5.605, 8.616], [2.647, 4.184, 8.626], [4.549, 8.046, 6.638], [10.038, 4.964, 7.612], [6.904, 2.706, 9.813], [7.043, 5.283, 10.56], [6.524, 6.666, 9.911], [0.224, 9.252, 5.836], [7.847, 7.522, 9.566], [6.677, 8.81, 7.751], [5.19, 9.484, 12.631], [1.114, 0.074, 6.289], [10.056, 5.0, 5.981], [2.691, 8.866, 8.542], [0.391, 0.531, 7.657], [2.77, 3.415, 10.021], [3.182, 2.002, 10.671], [0.072, 7.45, 7.956], [1.223, 1.496, 5.508], [10.232, 5.761, 10.135], [0.593, 0.883, 12.281], [8.544, 4.627, 5.476], [2.963, 9.612, 9.954], [0.797, 4.043, 5.5], [2.761, 2.239, 12.209], [3.434, 2.932, 5.792], [6.984, 9.814, 10.429], [5.918, 7.465, 7.27], [4.088, 4.281, 7.891], [10.306, 6.548, 5.498], [4.839, 4.25, 11.293], [8.363, 1.619, 7.842], [0.286, 5.98, 8.637], [10.378, 3.299, 11.122], [2.669, 10.062, 6.342], [7.355, 4.852, 12.082], [9.507, 0.617, 8.464], [7.537, 9.067, 9.097], [5.611, 6.534, 8.562], [2.092, 7.518, 6.329], [8.942, 9.605, 8.569], [4.738, 3.371, 6.694], [8.833, 1.856, 12.608], [9.714, 1.077, 10.028], [7.131, 2.637, 8.232], [1.788, 3.089, 7.754], [8.891, 5.113, 12.348], [5.706, 2.26, 7.465], [6.842, 6.506, 6.332], [6.236, 5.552, 13.075], [4.573, 9.618, 10.006], [10.0, 1.764, 11.445], [4.652, 4.984, 12.74], [5.733, 7.522, 11.036], [4.798, 1.757, 10.805], [2.719, 0.314, 14.006], [3.595, 6.164, 12.753], [2.371, 8.925, 11.269], [1.837, 1.371, 13.19], [10.303, 4.888, 11.505], [1.808, 2.898, 6.116], [3.081, 8.616, 6.976], [5.564, 9.903, 16.238], [1.837, 8.97, 23.856], [7.12, 2.855, 18.279], [5.337, 8.968, 23.851], [5.363, 0.165, 20.163], [0.242, 6.944, 19.719], [8.922, 7.897, 19.876], [3.588, 2.571, 23.418], [3.691, 4.809, 18.664], [0.553, 2.249, 16.122], [7.045, 8.029, 18.136], [7.084, 10.56, 18.338], [3.59, 4.04, 22.027], [7.089, 4.039, 22.036], [3.594, 1.357, 19.687], [1.846, 6.527, 23.8], [3.586, 10.235, 18.374], [0.087, 4.043, 22.039], [7.087, 2.566, 23.422], [1.348, 2.512, 14.288], [0.108, 4.621, 15.923], [8.837, 6.526, 23.807], [3.631, 6.677, 19.713], [0.14, 1.478, 19.718], [1.779, 0.222, 20.144], [5.252, 4.06, 16.722], [1.778, 5.513, 20.156], [1.841, 3.719, 23.847], [7.091, 1.314, 21.836], [5.416, 9.31, 18.461], [3.596, 6.568, 21.841], [0.08, 1.317, 21.841], [0.646, 7.069, 14.948], [5.34, 5.158, 22.324], [0.085, 9.289, 22.042], [7.09, 6.567, 21.845], [5.356, 2.769, 20.088], [3.586, 9.288, 22.035], [8.835, 3.718, 23.855], [8.749, 4.072, 18.694], [1.724, 4.276, 18.26], [3.589, 7.82, 23.428], [1.707, 9.624, 17.877], [0.087, 7.822, 23.435], [8.837, 5.159, 22.331], [1.715, 0.79, 16.664], [5.339, 1.275, 23.788], [7.088, 7.819, 23.432], [3.586, 1.314, 21.836], [8.812, 0.134, 20.192], [7.09, 9.286, 22.037], [5.339, 6.524, 23.801], [8.741, 9.322, 18.409], [0.086, 2.571, 23.426], [-0.075, 2.904, 18.038], [5.338, 10.402, 22.318], [0.089, 6.569, 21.85], [8.835, 8.97, 23.86], [1.836, 10.406, 22.324], [5.335, 3.716, 23.848], [7.065, 6.762, 19.718], [1.973, 7.992, 19.457], [5.451, 5.373, 20.128], [8.701, 5.362, 20.214], [1.836, 1.279, 23.792], [8.836, 10.406, 22.325], [7.115, 1.449, 19.777], [1.84, 5.159, 22.325], [9.159, 1.754, 15.44], [8.834, 1.276, 23.798], [-0.113, 5.456, 18.328], [5.297, 7.936, 20.031], [8.9, 2.654, 20.061], [8.483, 9.443, 16.321], [7.926, 3.936, 14.622], [6.98, 5.26, 18.214], [1.954, 2.676, 19.548], [-0.115, 6.397, 16.375], [7.608, 10.521, 13.941], [5.401, 3.921, 18.536], [4.234, 7.46, 17.855], [3.236, 8.528, 13.277], [8.638, 6.44, 16.197], [-0.026, 7.96, 17.73], [4.048, 1.958, 15.622], [6.263, 1.9, 14.825], [7.907, 2.212, 14.19], [2.278, 3.4, 16.571], [0.956, 5.275, 12.494], [7.057, 9.482, 15.25], [2.101, 4.978, 14.325], [4.299, 3.991, 13.999], [6.407, 5.685, 15.487], [6.8, 7.854, 14.655], [2.023, 6.151, 17.107], [3.987, 6.644, 15.34], [-0.112, 10.567, 18.27], [4.395, 2.257, 18.014]]}, "notes_on_the_results": {"known_limit": "Where our DFT code holds a lanthanide's 4f shell in the core, it uses pslibrary's PAW files with an added f projector. That projector was set by agreement with VASP, so a repeat in VASP isn't wholly independent. "}, "run_times": ["melt and quench of 2 cells with the learned potential PET-MAD, 64 runs (170 atoms): 2,576 to 5,684 s each on 4 vCPUs (AMD EPYC, Intel Xeon).", "r²SCAN relaxation in our DFT code, 128 runs (170 atoms): 158 to 1,750 s each on 16 vCPUs (AMD EPYC, Intel Xeon).", "HSE06 single point in our DFT code, 4 runs (170 atoms): 580 to 999 s each on 16 vCPUs (AMD EPYC, Intel Xeon)."]}